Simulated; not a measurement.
{"formula": "FeSe2", "space_group": "Pa-3", "property": "point defect", "of": {"defect": "Se vacancy"}, "method": {"name": "HSE06 supercell at one k-point, with the atoms held where r²SCAN left them after a search in PBEsol, and corrected for its size", "program": "VASP 6.6.1, with our DFT code for the band gap and the permittivities, and pydefect 0.10.1 for the correction", "known_error": "Seven anion vacancies' levels were 0.5 eV from measured ones on average."}, "notes": ["Charges from +2 to −2 were calculated, in a supercell of 48 atoms whose images lie 10.0 Å apart. There, at one mean-value k-point, away from Γ, VASP relaxed 17 defect structures with PBEsol, and then, with r²SCAN, the best at each charge that the defect held. A relaxation stops, often at its first step in the second functional, once it is predicted to gain under 4 meV more in the first or 8 meV in the second, and that gain is counted. One that runs out of steps may have up to 50 meV left. The size correction (after Kumagai and Oba) uses a static permittivity of 21, from our DFT code's perturbation theory with r²SCAN. That functional gives this crystal a direct gap of only 0.47 eV, so the permittivity is a rough one, from a coarse k-mesh that avoids the points of high symmetry.", "Each charge's spin was chosen at a k-point that splits degenerate levels, and in PBEsol unless another came close there, so a higher one may be the true one.", "HSE06 may make the gap of a non-magnetic compound of Fe far too wide, as it does pyrite's by over 1 eV, so levels may lie nearer one edge or both than is given.", "The remaining notes are on the crystal's structure and ground state.", "A real form can lie above another if it is made at high pressure or temperature. DFT can also misrank two forms, as r²SCAN puts rutile above anatase, and hcp Co above bcc."], "caution": "Some of these results are doubtful; see the notes after them.", "values": {"host_band_gap_eV": 1.58, "stable_charges": [1, 0], "further_charges_may_be_stable": true, "transition_levels": [{"charges": "+1/0", "above_valence_band_eV": null, "below_conduction_band_eV": null}]}, "structure": {"cell": {"a": 5.771}, "sites": [["Fe", "4a", 0, 0, 0], ["Se", "8c", 0.3775, 0.3775, 0.3775]], "relaxed_in": "r²SCAN", "starting_structure": "a calculated one from the Materials Project"}, "ground_state": {"method": "r²SCAN", "program": "our DFT code", "energy_above_hull_meV_per_atom": 52, "magnetic_order": "none"}, "notes_on_the_results": {"notes": ["VASP then ran HSE06 on four of the defect's structures and on the perfect cell, with the atoms held. Those are the states that were stable in r²SCAN or might become so, and the hybrid hasn't tested any other charge. The valence-band top is the perfect cell's highest level, moved by r²SCAN's step from its k-point to the true top, and the gap of 1.6 eV is HSE06's by our DFT code.", "As the Fermi level rises through the gap, the defect's charge goes from +1 to 0. (+1/0) isn't settled: at a charge of 0, a further electron may well be held like the one before it, but this method can't show by how much. It isn't known whether the defect can turn negative.", "Counting from the valence-band top, the study from r²SCAN's energies, in the same gap, has (+2/+1) at 0.44 eV; (+1/0) at 1.54 eV.", "At a charge of +1, with three unpaired electrons and 78% of the atoms' spin on two Fe, its 3 nearest Fe (at first 2.40 Å away) move about 0.1 Å outwards, and its nearest Se (at first 2.45 Å away) moves about 0.1 Å inwards.", "These further numbers aren't settled. By HSE06's own states, at +2, +1, 0 and −1, (+1/0) lies 0.45 eV inside the conduction band.", "The remaining notes are on the crystal's structure and ground state.", "Another structure of this formula, a measured one (COD 9017436) in space group Pnnm, lies 31 meV per atom below the crystal.", "In r²SCAN, a gap as narrow as this crystal's is often half the real one, or less."]}, "run_times": {"this_property": ["Our DFT code, r²SCAN single point (12 atoms, 54 k-points): 8 s on 4 vCPUs (Intel Xeon).", "Our DFT code, HSE06 single point with band energies (12 atoms, 5×5×5 k-mesh, bands at 1 k-point): 2.2 min on 16 vCPUs (Intel Xeon).", "Our DFT code, r²SCAN single point with band energies (12 atoms, 5×5×5 k-mesh, bands at 4 k-points): 4 s on 4 vCPUs (AMD EPYC).", "Our DFT code, r²SCAN DFPT permittivity and Born charges with their ground state (12 atoms, 54 k-points): 4.0 min on 4 vCPUs (AMD EPYC).", "Our DFT code, r²SCAN DFPT Γ-point phonons with their ground state (12 atoms, 54 k-points): 12 min on 16 vCPUs (Intel Xeon).", "pydefect, finite-size charge corrections, 20 runs: 1 to 4 s each on 4 vCPUs, summing to 32 s.", "Its runs, timed or not, include those on the perfect crystal, and the semilocal search for the defect's structures."]}}